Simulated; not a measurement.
{"formula": "Mg10Si3O14(OH)4", "space_group": "Pnnm", "property": "Bader charges", "method": {"name": "r²SCAN, with Bader's analysis of the density", "program": "our DFT code", "known_error": "In our tests on over 100 crystals, our DFT code's and VASP's mean charges of an element differed by 0.01 e in the median, and by about 0.3 e at most, in perchlorates, where our DFT code's match a calculation with all the electrons."}, "notes": ["Sites are numbered by element in the order of the structure's list, and are given only where an element's atoms differ by 0.05 e or more.", "A Bader charge is not an oxidation state: in a salt it's usually smaller, and in an alloy it also counts how the atoms share the space.", "Our own script averages the atoms' charges, and gives any maximum of the density on a bond between two like atoms of a non-metal or metalloid to those atoms.", "The remaining notes are on the crystal's structure and ground state.", "The measured crystal that matches it was made under high pressure, and may be only metastable at normal pressure.", "The gap in r²SCAN is typically 20 to 30% too narrow, by our tests."], "values": {"mean_charges_e": {"Mg": 1.75, "H": 0.58, "Si": 3.3, "O": -1.65}, "charges_of_unlike_sites_e": {"O1": -1.71, "O2": -1.66, "O3": -1.72, "O4": -1.48, "O5": -1.71, "O6": -1.71}, "mean_basin_volumes_Å3": {"Mg": 4.5, "H": 1.5, "Si": 2.8, "O": 13.9}}, "structure": {"cell": {"a": 5.098, "b": 13.979, "c": 8.718}, "sites": [["Mg", "4e", 0, 0, 0.3417], ["Mg", "4f", 0, 0.5, 0.3215], ["Mg", "4g", 0.3315, 0.1737, 0], ["Mg", "8h", 0.1577, 0.8235, 0.176], ["H", "8h", 0.0782, 0.1915, 0.3977], ["Si", "2a", 0, 0, 0], ["Si", "4g", 0.0144, 0.3763, 0], ["O", "4g", 0.0075, 0.2586, 0], ["O", "4g", 0.293, 0.5857, 0], ["O", "4g", 0.3043, 0.921, 0], ["O", "8h", 0.0181, 0.2475, 0.3413], ["O", "8h", 0.1447, 0.0733, 0.1452], ["O", "8h", 0.1681, 0.4135, 0.1565]], "relaxed_in": "r²SCAN", "starting_structure": "a measured one from the Crystallography Open Database"}, "ground_state": {"method": "r²SCAN", "program": "our DFT code", "energy_above_hull_meV_per_atom": 19, "magnetic_order": "none"}, "run_times": {"this_property": ["Our DFT code, r²SCAN single point with Bader charges (70 atoms, 60 k-points): 35 s on 16 vCPUs (AMD EPYC)."]}}